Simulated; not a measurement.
{"formula": "Ba6AuP2N", "space_group": "P2_1/c", "property": "electric field gradients and quadrupole couplings", "method": {"name": "r²SCAN+rVV10", "program": "dft", "known_error": "These runs use's own PAW data, which differ from the ground state's."}, "notes": ["The gradients are for atoms at rest. Vzz is the tensor's principal value of largest size. A coupling is the size of eQVzz/h, for the isotope's tabulated quadrupole moment Q (Stone, IAEA, INDC(NDS)-0833, 2021). A site's number counts its element's sites in the structure's order.", "Spin–orbit coupling is left out, which can move the gradients at and beside Au. In our tests it moved some heavy elements' by next to nothing, and Bi's in Bi₂Se₃ by over half.", "At Ba1, Ba2, Ba3, P and N, a coarser mesh of k-points may change the gradient by up to a quarter, or by 0.04 × 10²¹ V/m² where it is small."], "caution": "Some of these results are doubtful; see the notes after them.", "structure": {"cell": {"a": 7.584, "b": 8.354, "c": 12.709, "beta": 122.48}, "sites": [["Ba", "4e", 0.139, 0.1684, 0.4371], ["Ba", "4e", 0.2704, 0.7078, 0.4206], ["Ba", "4e", 0.4305, 0.0654, 0.2757], ["Au", "2a", 0, 0, 0], ["P", "4e", 0.1876, 0.1006, 0.7378], ["N", "2d", 0.5, 0, 0.5]], "relaxed_in": "r²SCAN+rVV10", "starting_structure": "a calculated one from the Alexandria database"}, "values": {"sites": {"Ba1": {"Vzz_1e21_V_per_m2": -11.1, "asymmetry": 0.55, "isotope": "137Ba", "quadrupole_coupling_size_MHz": 63.2, "highest_NQR_line_MHz": 33.1}, "Ba2": {"Vzz_1e21_V_per_m2": -16.6, "asymmetry": 0.39, "isotope": "137Ba", "quadrupole_coupling_size_MHz": 95.0, "highest_NQR_line_MHz": 48.7}, "Ba3": {"Vzz_1e21_V_per_m2": 14.7, "asymmetry": 0.52, "isotope": "137Ba", "quadrupole_coupling_size_MHz": 83.7, "highest_NQR_line_MHz": 43.7}, "Au": {"Vzz_1e21_V_per_m2": -42.0, "asymmetry": 0.19, "Vzz_axis": "at 72° to its shortest bond (to Ba)", "isotope": "197Au", "quadrupole_coupling_size_MHz": 556, "highest_NQR_line_MHz": 280}, "P": {"Vzz_1e21_V_per_m2": 1.84, "asymmetry": 0.93}, "N": {"Vzz_1e21_V_per_m2": 1.21, "asymmetry": 0.92, "isotope": "14N", "quadrupole_coupling_size_MHz": 0.599, "highest_NQR_line_MHz": 0.587}}}, "ground_state": {"method": "r²SCAN+rVV10", "program": "dft", "energy_above_hull_meV_per_atom": 79, "magnetic_order": "none"}, "notes_on_the_results": {"notes": ["By Löwdin's projections in the DFT code, Au's d orbitals hold 9.70 electrons, and dxy + dx²−y² − (dxz + dyz)/2 − dz² is +0.01, with z along the axis of Vzz. These counts move charge from anions to cations, so they compare only between sites with like neighbours, and to about 0.03 electron. A positive imbalance makes Vzz more positive, but uneven p orbitals, which aren't counted, often outweigh it.", "The gradient at Au is less sure than the known error says. Those of linear gold(I) were 11 to 38% too small, and those of square-planar gold(III) up to 1.9 mm/s off, most of all where the measured one is near zero.", "Where the asymmetry is near 1, Vzz's sign and axis say little.", "The remaining notes are on the crystal's structure and ground state.", "The ground state's bands, in r²SCAN+rVV10, touch or overlap only slightly, and that functional can close a real gap."]}, "run_times": {"this_property": ["r²SCAN+rVV10 single point with electric field gradients (20 atoms, 280 k-points): 77 s on 16 vCPUs (Intel Xeon).", "r²SCAN+rVV10 single point with electric field gradients on a coarser k-mesh as a check (20 atoms, 140 k-points): 1.7 min on 4 vCPUs (Intel Xeon).", "r²SCAN+rVV10 single point (20 atoms, 140 k-points): 66 s on 16 vCPUs (Intel Xeon).", "Together these used 45 vCPU-minutes."]}}